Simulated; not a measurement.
{"formula": "HfZrB4", "space_group": "Immm", "property": "optical response and colour of a metal", "method": {"name": "r²SCAN", "program": "dft", "known_error": "In our tests on 21 metals, its reflectance near 633 nm missed the measured one by 4 percentage points in the median, but by 19 to 28 in copper, TiN and AuAl₂, and in an earlier test by 38 in VN."}, "notes": ["The spectrum is that of independent particles, without local fields or spin–orbit coupling. The free electrons' damping isn't calculated, but taken as 0.1 eV. The transitions between bands are smeared by 0.1 eV, and their lifetimes, which would smooth peaks and dips, are left out.", "A reflectance is a flat surface's at normal incidence, and the colour is that of its mirror reflection in daylight. They and ε are means over polarisations. The film is free-standing and has that mean ε, and the sunlight is AM1.5G. The sphere is far smaller than the wavelength, and a value for a range is a mean over photon energy.", "The lowest plasmon is taken as the first energy at which ε₁ rises through zero with an ε₂ under 2, or under 5 if that zero is sharp. The strongest peak of energy loss can lie far higher. Over 8 eV ε₁ often grazes zero, so the plasmon can be many eV wide, and another zero could have counted. Its energy hasn't been tested against measurement."], "values": {"unscreened_plasma_energy_of_free_electrons_eV": 4.67, "least_unscreened_plasma_energy_over_polarisations_eV": 4.53, "polarisation_of_plasmon_and_onset": "none, as they are those of the mean ε", "lowest_plasmon_eV": 21.47, "interband_onset_eV": null, "reflectance_percent": {"450 nm": 51, "550 nm": 52, "633 nm": 53, "650 nm": 54}, "permittivity_at_633_nm": {"ε1": 2.9, "ε2": 22}, "interband_ε2": {"0.5 eV": 18, "0.75 eV": 23, "1 eV": 26, "1.25 eV": 27, "1.5 eV": 26, "2 eV": 21, "3 eV": 14, "5 eV": 8.1}, "colour_CIELAB": {"L*": 77, "a*": 0, "b*": 1, "C*": 1}, "sunlight_absorbed_by_an_opaque_piece_percent": 45, "daylight_through_a_10_nm_film_percent": 22, "width_of_hyperbolic_range_eV": 0.0, "absorption_of_a_small_sphere_in_water_um2_per_um3": {"400 to 700 nm": 14, "700 to 1350 nm": 4.7}, "mean_interband_ε2_from_800_to_2500_nm": 25}, "structure": {"cell": {"a": 3.152, "b": 5.46, "c": 7.03}, "sites": [["Hf", "2a", 0, 0, 0], ["Zr", "2c", 0.5, 0.5, 0], ["B", "8l", 0, 0.3334, 0.2506]], "relaxed_in": "r²SCAN", "starting_structure": "a calculated one from the Alexandria database"}, "ground_state": {"method": "r²SCAN", "program": "dft", "energy_above_hull_meV_per_atom": 1, "magnetic_order": "none"}, "notes_on_the_results": {"notes": ["The free electrons' plasma energy is 4.67 eV (4.7 along a, 4.7 along b and 4.5 along c). The mean ε₁ first rises through zero at 0.80 eV, but with an ε₂ of 28 that is too damped to count as a plasmon. The lowest zero that is sharp, or has little loss, is the plasmon at 21.47 eV.", "Up to 8 eV, the mean ε₂ of the transitions between bands has a local peak of 27 at 1.2 eV. It is already over 1 at 0.3 eV, the lowest energy that is looked at, so no onset is given. A clear window, in which it stays under 1 just above the plasmon, is looked for only where the plasmon lies under 5 eV.", "The absorption of a small sphere of it in water has no strong, clear peak between 0.5 and 5 eV, but rises to 53 μm² per μm³ by 5 eV. The sphere's plasmon needs ε₁ near −3.5 and a small ε₂.", "From 4.53 eV to 5.27 eV, ε₁ is negative for one polarisation and positive for another, and that is the widest of several such stretches. But to count as hyperbolic it has to be larger in size than ε₂ in both, and no such range is 0.05 eV wide. Within that stretch it comes nearest at 5.01 eV, where ε is 1.5 + 8.0i along a, 1.6 + 8.1i along b and −1.6 + 8.1i along c."]}, "run_times": {"this_property": ["r²SCAN single point with independent-particle optics (6 atoms, 1,152 k-points, 58 bands, k·p interpolation between the k-points): 75 s on 4 vCPUs (Intel Xeon)."]}}